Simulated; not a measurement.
{"formula": "CaPd6Sn4", "space_group": "P-6m2", "property": "relaxed structure and formation energy", "method": {"name": "r²SCAN", "program": "dft", "known_error": "On alloys and other crystals with few anions or none in our tests, it missed measured formation enthalpies by 0.05 eV per atom and volumes by 1.5% on average. Its competing phases and elements may have used any of our builds. Put on one zero, their energies agreed within 0.13 meV per atom in nine of ten, but about one magnetic run in fifty ended in another state."}, "notes": ["A learned potential took the relaxation's first steps, and DFT finished it. No distortion of lower symmetry was looked for, except any that an order of spins or orbitals brings, so the crystal may be unstable against one.", "The values with spin–orbit coupling rest on a further run, with no atom moved. All the others leave it out.", "The hull is built from a list of measured and predicted phases of these elements, in the same method. Most of those were relaxed by a learned potential and then loosely by DFT, which in a few left the potential's cell as it was.", "In our tests the cohesive energies of 22 transition metals missed by 0.4 eV per atom on average, and a compound carries its elements' errors in proportion.", "The states at the Fermi level are averaged over about 0.1 eV.", "A label such as Pd1 counts that element's sites, in the structure's order.", "The formation energy is relative to fcc Ca, fcc Pd (ferromagnetic in r²SCAN, unlike the real metal; the moments lower that metal by about 10 meV per Pd atom) and grey Sn.", "Our list of phases has no other structure of this formula, so none was compared.", "r²SCAN puts grey tin, the reference for Sn, about 0.1 eV per atom too far below white tin, the metal (against the real difference in Mehl et al., arXiv:2010.07168). So a metal's formation energy can be about 0.1 eV too high for each Sn atom, as our fit to measured intermetallics also finds, with a wide scatter. That changes its energy above the hull only where elemental Sn is a competing phase."], "values": {"formation_energy_eV_per_atom": -0.613, "energy_above_hull_meV_per_atom": 6, "cohesive_energy_eV_per_atom": 4.22, "band_gap_eV": 0.0, "states_at_fermi_level_per_eV_per_atom": 0.3, "unenhanced_sommerfeld_coefficient_mJ_per_K2_per_mol_of_atoms": 0.71, "density_g_per_cm3": 9.05, "volume_Å3_per_atom": 19.23, "magnetic_order": "none", "formation_energy_with_spin_orbit_eV_per_atom": -0.608, "band_gap_with_spin_orbit_eV": 0.0, "states_at_fermi_level_with_spin_orbit_per_eV_per_atom": 0.3, "dimensions_of_bonding": 3, "is_polar": false, "nearest_neighbours_Å": {"Pd–Sn": 2.62, "Ca–Sn": 3.27}, "neighbours": {"Ca": "6 Sn at 3.27 Å and 6 Pd at 3.40 Å", "Pd1": "5 Sn (1 at 2.71 and 4 at 2.76 Å) and 6 Pd (2 at 3.00 and 4 at 3.15 Å)", "Pd2": "4 Sn (2 at 2.62 and 2 at 2.70 Å), 6 Pd (2 at 3.01 and 4 at 3.15 Å) and 2 Ca at 3.40 Å", "Sn1": "9 Pd (6 at 2.70 and 3 at 2.71 Å) [tricapped trigonal prism]", "Sn2": "6 Pd (2 at 2.62 and 4 at 2.76 Å), 2 Ca at 3.27 Å and 2 Sn at 3.30 Å"}, "lowest_mixture_of_other_formulas": [{"formula": "CaPd3Sn2", "space_group": "Pnma", "share_of_atoms": 0.545, "formation_energy_eV_per_atom": -0.701, "structure_is_by_analogy": true}, {"formula": "Pd5Sn3", "space_group": "C2/c", "share_of_atoms": 0.364, "formation_energy_eV_per_atom": -0.523, "structure_is_by_analogy": true}, {"formula": "PdSn", "space_group": "Pnma", "share_of_atoms": 0.091, "formation_energy_eV_per_atom": -0.503, "structure_is_from": "the Materials Project"}], "energy_above_that_mixture_meV_per_atom": 6}, "structure": {"cell": {"a": 7.689, "c": 4.132}, "sites": [["Ca", "1a", 0, 0, 0], ["Pd", "3j", 0.5366, 0.4634, 0], ["Pd", "3k", 0.2029, 0.7971, 0.5], ["Sn", "1c", "1/3", "2/3", 0], ["Sn", "3k", 0.8095, 0.1905, 0.5]], "relaxed_in": "r²SCAN", "before_relaxation": {"source": "a calculated one from the Alexandria database", "space_group": "P-6m2", "cell": {"a": 7.763, "c": 4.147}, "sites": [["Ca", "1a", 0, 0, 0], ["Pd", "3j", 0.5368, 0.4632, 0], ["Pd", "3k", 0.2025, 0.7975, 0.5], ["Sn", "1c", "1/3", "2/3", 0], ["Sn", "3k", 0.8099, 0.1901, 0.5]]}}, "notes_on_the_results": {"notes": ["The relaxed crystal is itself among the listed phases, one from Alexandria.", "No lower state came from starting with parallel spins."]}, "run_times": {"relaxation_and_ground_state": ["The learned potential PET-MAD, first guess at the structure, which DFT may not use (11 atoms): 13 s on 4 vCPUs (AMD EPYC).", "r²SCAN single point, 5 runs (11 atoms): from 11 s (225 k-points, light settings) to 41 s (588 k-points) on 4 vCPUs, summing to 2.2 min.", "r²SCAN relaxation (11 atoms, 225 k-points, 3 steps): 9 s on 16 vCPUs (AMD EPYC).", "r²SCAN single point with band energies (11 atoms, 250 k-points, bands at 120 k-points): 17 s on 16 vCPUs (AMD EPYC).", "r²SCAN single point with density of states (11 atoms, 112 k-points, 896-point k-mesh for the density of states): 36 s on 4 vCPUs (AMD EPYC).", "r²SCAN+SOC single point with density of states (11 atoms, 112 k-points, 896-point k-mesh for the density of states): 28 s on 16 vCPUs (AMD EPYC).", "Together these used 26 vCPU-minutes."]}}